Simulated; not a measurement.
{"formula": "Zn4O(AsO4)2", "space_group": "P2_1/c", "property": "doping limits", "method": {"name": "r²SCAN supercells of the charged native defects, at one k-point, corrected for their size, and set against HSE06's band edges", "program": "VASP 6.6.1, with our DFT code for the band edges and the permittivity, and pydefect 0.10.1 for the correction", "known_error": "Where two crystals' limits differed by 0.75 eV or more, the one with the lower value had reached the higher measured carrier density in 26 of 26 p-type pairs, mostly against three oxides, and 36 of 47 n-type ones, and in wide gaps the limits can be too hopeful by 0.7 eV or more."}, "notes": ["A limit is the Fermi level at which the first of these native defects costs nothing, and says nothing of whether a dopant dissolves or is shallow.", "The remaining notes are on the crystal's structure and ground state.", "The gap of an oxide of Zn, Cd, In or tetravalent Sn in r²SCAN is often half the real one."], "caution": "Some of these results are doubtful; see the notes after them.", "structure": {"cell": {"a": 9.798, "b": 8.184, "c": 10.41, "beta": 120.9}, "sites": [["Zn", "4e", 0.0162, 0.1927, 0.0059], ["Zn", "4e", 0.295, 0.7428, 0.9578], ["Zn", "4e", 0.3457, 0.1816, 0.5226], ["Zn", "4e", 0.3986, 0.0207, 0.8453], ["As", "4e", 0.0013, 0.5166, 0.2146], ["As", "4e", 0.3431, 0.5048, 0.7348], ["O", "4e", 0.022, 0.0001, 0.1363], ["O", "4e", 0.055, 0.6572, 0.8867], ["O", "4e", 0.1053, 0.1709, 0.4043], ["O", "4e", 0.1931, 0.5725, 0.2838], ["O", "4e", 0.2604, 0.6631, 0.6154], ["O", "4e", 0.278, 0.1799, 0.1547], ["O", "4e", 0.3246, 0.5244, 0.8869], ["O", "4e", 0.4545, 0.0147, 0.6927], ["O", "4e", 0.4947, 0.1742, 0.0087]], "relaxed_in": "r²SCAN", "starting_structure": "a measured one from the Crystallography Open Database"}, "values": {"host_band_gap_eV": 3.8, "p_type_limit_above_valence_band_eV": null, "n_type_limit_below_conduction_band_eV": 0.21, "growth_for_these_limits": "the best for each doping"}, "ground_state": {"method": "r²SCAN", "program": "our DFT code", "energy_above_hull_meV_per_atom": 0, "magnetic_order": "none"}, "notes_on_the_results": {"notes": ["The limits are from vacancies of Zn, As and O; the vacancy of a whole AsO₄ ion; interstitial Zn, As and O; the antisites O on Zn, O on As, Zn on O, As on O, As on Zn and Zn on As. Of the sites of Zn and O, only three each were calculated. Net charges are in brackets, with any spin. With its electrons paired, each is taken at its usual charges, or, if it has none, at growing charges of both signs, up to one that is too great for it, and beyond 4 only as far as its ions' full charges lead. Unpaired electrons are tried where one of those states has a level for them. A listed state needn't be the defect's stable one anywhere in the gap, and at a high charge may include carriers that the host traps beside it. No molecular ion was calculated as an interstitial. The supercell has 120 atoms, and its images lie 10.4 Å apart. There, at one mean-value k-point, away from Γ, VASP relaxed 155 defect structures with PBEsol, and then, with r²SCAN, each defect's best at each charge that it held. A relaxation stops, often at its first step in the second functional, once it is predicted to gain under 4 meV more in the first or 8 meV in the second, and that gain is counted. One that runs out of steps may have up to 50 meV left. The size correction (after Kumagai and Oba) uses a static permittivity of 8.8 to 14.5 by axis.", "Aligned by the mean electrostatic potential, HSE06's valence-band top lies 0.90 eV below r²SCAN's, and its conduction-band bottom 0.44 eV above r²SCAN's, whose gap is 2.46 eV with the supercell's settings. The chemical potentials are bounded by the crystal's competing phases, calculated in our DFT code with r²SCAN at 0 K, and by O₂ at 1000 K and 1 bar, with free energies from CODATA and the NIST-JANAF tables. Any lower form of its own formula is ignored.", "p-type limit: not settled, since the atoms didn't settle around one form of Zn on O (4+), which might pin first. The structures that did settle put it at 1.60 eV or more, counted from the valence-band top into the gap. With the Fermi level at that value, interstitial Zn (2+) costs nothing. This is with chemical potentials, counted from the elements at 0 K, of −2.18 eV for Zn, −2.28 eV for As and −1.10 eV for O, in equilibrium with O₂ gas at 1000 K and 1 bar, solid Zn₇O₂(AsO₆)(AsO₄) (structure by analogy) and solid Zn₃(AsO₄)₂ from the Materials Project. The limit depends on how stable solid Zn₇O₂(AsO₆)(AsO₄) really is, for which only a predicted structure was used.", "In that growth, with the Fermi level at the valence-band top, the formation energies, in the order in which the donors would pin it, are −3.19 eV for interstitial Zn (2+), −2.57 eV for the O vacancy (2+), −3.75 eV for As on Zn (3+), −4.04 eV for Zn on O (4+), −2.89 eV for the AsO₄ vacancy (3+), −3.18 eV for As on O (4+, spin 1/2), −1.55 eV for As on Zn (2+, spin 1/2), −3.70 eV for interstitial As (5+), −2.20 eV for As on O (3+), −2.46 eV for interstitial As (4+, spin 1/2), −2.99 eV for As on O (5+), −1.01 eV for Zn on O (2+), −1.26 eV for interstitial As (3+), −0.12 eV for As on Zn (+), 1.90 eV for As on O (2+, spin 1/2), 3.78 eV for O on Zn (2+), 3.78 eV for As on O (+), 4.16 eV for O on Zn (+, spin 1/2) and 8.82 eV for O on As (+). Where a defect costs more at a greater charge, by these energies it never takes that charge with the Fermi level in the gap. For a lower form of As on O (5+) there is only a rough estimate from PBEsol, by which it would pin the Fermi level later. Interstitial Zn (2+) has 4 O at 1.94 to 2.02 Å, and one Zn atom has moved 1.2 Å away from it.", "n-type limit: 0.21 eV, counted from the conduction-band bottom into the gap. With the Fermi level there, the Zn vacancy (2−) costs nothing. This is in the growth that favours n-type doping most, with chemical potentials, counted from the elements at 0 K, of −1.67 eV for Zn, −1.02 eV for As and −1.60 eV for O, in equilibrium with solid Zn₇O₂(AsO₆)(AsO₄) (structure by analogy), solid Zn₃(AsO₄)₂ from the Materials Project and solid Zn₃As₂O₆ from the Materials Project. The limit depends on how stable solid Zn₇O₂(AsO₆)(AsO₄) really is, for which only a predicted structure was used.", "In that growth, with the Fermi level at the conduction-band bottom, the formation energies, in the order in which the acceptors would pin it, are −0.42 eV for the Zn vacancy (2−), −0.27 eV for Zn on As (3−), 0.00 eV for interstitial O (2−), 1.56 eV for the As vacancy (5−), 2.48 eV for the As vacancy (4−, spin 1/2), 1.39 eV for Zn on As (2−, spin 1/2), 2.53 eV for O on Zn (2−), 1.60 eV for interstitial O (−, spin 1/2), 1.73 eV for the Zn vacancy (−, spin 1/2), 5.30 eV for O on As (3−), 6.17 eV for O on As (2−, spin 1/2), 3.44 eV for O on Zn (−, spin 1/2), 3.45 eV for As on O (−) and 7.72 eV for O on As (−, spin 1). Around the Zn vacancy (2−), its 5 nearest O (at first 1.99 to 2.19 Å away) move by up to 0.6 Å outwards.", "HSE06 often falls short in a gap this wide. DD-RSH-CAM, a hybrid whose exact exchange follows the crystal's screening in r²SCAN, puts the band edges 5.7 eV apart, by our DFT code and without spin–orbit coupling. In oxides that is often 0.5 eV or more too wide. With its edges in place of HSE06's, the same defects would give an n-type limit of 0.70 eV. In our tests on four oxides and nitrides, published n-type limits lay within about 0.2 eV of DD-RSH-CAM's, and three p-type ones between the two hybrids'.", "O on Zn (4+), O on Zn (3+), O on As (3+), O on As (2+), As on O (7+) and As on O (6+) are left out, since each doesn't hold that charge here, and takes electrons from the valence band or from distant atoms. O on Zn (4−), O on Zn (3−), O on As (5−), O on As (4−), Zn on O (2−), Zn on O (−), As on O (3−) and As on O (2−) are left out, since each doesn't hold that charge here, and gives electrons to the conduction band or to distant atoms. Whether a defect holds a charge was tested only in PBEsol or r²SCAN, so a state that is left out might be held with the Fermi level between r²SCAN's band edge and HSE06's. The n-type limit lies beyond r²SCAN's own band edge, so such a state could pin the Fermi level sooner.", "Another form of this crystal is 1 meV per atom lower, so this one may be unstable to a distortion that this supercell can't hold."]}, "run_times": {"this_property": ["Our DFT code, r²SCAN single point (60 atoms, 16 k-points): 12 s on 16 vCPUs (AMD EPYC).", "Our DFT code, HSE06 single point with band energies (60 atoms, 20 k-points, bands at 1 k-point): 49 min on 32 vCPUs (AMD EPYC).", "Our DFT code, r²SCAN single point with band energies (60 atoms, 36 k-points, bands at 4 k-points): 19 s on 16 vCPUs (AMD EPYC).", "Our DFT code, r²SCAN DFPT Γ-point phonons, permittivity and Born charges with their ground state (60 atoms, 24 k-points, further k-points of its own for the field's response): 12 min on 16 vCPUs (AMD EPYC).", "pydefect, finite-size charge corrections, 189 runs: 2 to 4 s each on 4 vCPUs, summing to 8.2 min.", "Our DFT code, r²SCAN DFPT permittivity and Born charges with their ground state (60 atoms, 24 k-points, further k-points of its own for the field's response): 3.0 min on 16 vCPUs (AMD EPYC).", "Our DFT code, RPA@r²SCAN dielectric matrix at one q-point with its ground state (60 atoms, 1 k-point, 2,988 empty bands, 100 eV screening cutoff): 3.4 min on 16 vCPUs (AMD EPYC).", "Our DFT code, DD-RSH-CAM single point (60 atoms, 20 k-points): 15 min on 32 vCPUs (AMD EPYC).", "Our DFT code, DD-RSH-CAM's screened stand-in single point with band energies (60 atoms, 20 k-points, bands at 1 k-point): 58 min on 32 vCPUs (AMD EPYC).", "Its runs, timed or not, include those on the perfect crystal, and any on an element, but not those behind its hull of competing phases."]}}